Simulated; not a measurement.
{"film": "borosilicate glass with four B to 15 Si", "guest": "Hf", "charge": "0", "method": "Plane-wave PAW DFT in our DFT code, at Γ, in fixed periodic cells with one added atom of the guest. Many starts were proposed by a learned potential, and r²SCAN found every structure here, with a cutoff of 330 eV, coarse grids and a held total spin. Energies are single points at those structures, with a free spin and the program's search for lower electronic states, in r²SCAN, r²SCAN+rVV10 and PBEsol at 570 eV, and in HSE06 and DD-PBE0 at 510 eV. (The cutoffs are smooth, and the program's warnings quote their upper ends, 10% higher.) Another method may prefer another site, spin or path than r²SCAN's. DD-PBE0 is PBE0 with 1/ε∞ of exact exchange, here 0.47. A full shell with a wide gap was tested for a magnetic state only in r²SCAN. There is no spin–orbit coupling, and no thermal or zero-point term. A cell's highest filled and lowest empty Kohn–Sham levels are given where they lie at the guest, shifted for its images, which can put them outside the gap.", "cells": "The film is modelled by 5 periodic cells, with no surface, which were chosen from 12 for a low energy and a wide gap. Each was built from chosen groups, with no dangling bond, by Wooten, Winer and Weaire's bond switching on our own rough springs, at a chosen 2.12 g/cm³, so its chemistry is assumed, and a deposited film has more defects. The learned potential PET-MAD-S 1.6 then relaxed each, with or without a brief anneal, and kept whichever of 40 or more local disturbances lowered it, and r²SCAN+rVV10 relaxed it to zero stress. This record uses 2 of them.", "check_against_measurements": "This film and charge haven't been checked. In the method's main check, which it missed, singly charged ions' barriers in SiO₂ and As₂Se₃ were about a quarter too low. Six looser comparisons were from 56% too low to 31% too high, and four disputed or doubtful measurements were missed by factors of 2 to 9.", "known_errors": "Cells' barriers scatter by a median 21% of their mean. A missed chain leaves a barrier too high, and a missed site too low. Searched twice as hard from another seed, 11 barriers under 2.8 eV moved by a mean of 7% (37% at worst). Higher ones are usually too high: 11 moved by a mean of 12% (39% at worst), mostly downwards. The RPA, at r²SCAN's structures, differed from 113 full shells' barriers by a mean of 4%, and VASP's r²SCAN from 14 barriers by 1%. In cells four times as large, 9 barriers at charge +1 moved by a mean of 1.4%, and 3 other saddles weren't found again. Real films have rarer and deeper traps, and other defects, than a few small cells do.", "film_alone": {"atoms_in_a_cell": {"Si": 30, "B": 8, "O": 72}, "density_g_per_cm3": 2.11, "r²SCAN_permittivity_at_Γ_as_a_median_of_three_cells": {"static": 3.62, "optical": 2.11}, "gap_at_Γ_eV": {"r²SCAN": 6.36, "r²SCAN+rVV10": 6.22, "PBEsol": 5.68, "HSE06": 7.48, "DD-PBE0": 10.54}}, "definitions": "A cell's barrier is the highest top on the lowest chain of hops found that takes the guest from its lowest site to a site at least 10 Å away, and counts from the lowest site. The search, in r²SCAN, pulled the guest from the low sites in many directions, ran elastic bands between some of them, converged the saddles that mattered, and relaxed to both sides of each. The other methods were run only at the first site and r²SCAN's one or two highest tops, so they can miss their own highest. It's that atom's own barrier, with no field and no other defect. The charge is the whole cell's, and the barrier has no correction for its images. The film's strain energy is that of its atoms as they stand, with the guest taken away, over the untouched film. Its lasting change compares the last site with the first, each emptied and relaxed. Two of the film's atoms count as bonded up to 0.33 Å over their covalent radii's sum, unless both are Si, Ge, B or P and they share two or more N, O or C neighbours. A bond is listed as broken or made only if their distance also changes by over 0.5 Å, and a metal's contacts with metals, Si or Ge aren't listed.", "this_charge's_mean_energy_over_the_stablest_at_mid-gap_eV": {"r²SCAN": 0.0, "HSE06": 0.0}, "mean_barrier_eV": {"r²SCAN": 4.54, "r²SCAN+rVV10": 4.55, "PBEsol": 4.26, "HSE06": 4.68, "DD-PBE0": 5.02}, "methods_spread_percent_of_r²SCAN's": 17, "methods_agree_on_the_cells'_order": true, "rates": {"about": "log₁₀ of the rate a second of such a move, from each method's mean barrier, with an assumed prefactor of 10¹³ a second, no field, and the film and the charge unchanged. An error of 0.2 eV is 1.5 powers of ten at 400 °C.", "100 °C": {"r²SCAN": -48.3, "r²SCAN+rVV10": -48.5, "PBEsol": -44.5, "HSE06": -50.2, "DD-PBE0": -54.8, "r²SCAN's_slowest_and_fastest_cells": [-54.2, -42.5]}, "400 °C": {"r²SCAN": -21.0, "r²SCAN+rVV10": -21.1, "PBEsol": -18.9, "HSE06": -22.0, "DD-PBE0": -24.6, "r²SCAN's_slowest_and_fastest_cells": [-24.2, -17.8]}}, "by_cell": {"cell 1": {"search": "371 pulls (145 of them drawing together atoms of the film that had lost a bond) and 21 bands met 300 sites and 22 converged saddles, in 30,359 force calls, of which the last 8,241 gained little or nothing.", "barrier_eV": {"r²SCAN": 4.11, "r²SCAN+rVV10": 4.08, "PBEsol": 3.88, "HSE06": 4.31, "DD-PBE0": 4.59}, "r²SCAN": {"lowest_site": {"film's_bonds_changed": {"broken": {"Si–O": 2, "B–O": 1}, "made": {"Si–B": 1}}, "neighbours_Å": "O 1.92, O 1.95, O 1.99, O 2.39, O 2.48, Si 2.88", "guest's_Bader_charge_e": 2.56, "cell's_moment_μB": 0, "highest_filled_level": {"over_the_film's_valence_edge_eV": 2.25, "share_on_the_guest": 0.15}, "film's_strain_energy_eV": 15.19, "atoms_within_3.6_Å_of_the_guest_xyz": "O -0.99 -1.61 0.38; O 1.35 0.19 1.40; O -1.09 1.64 0.29; O 0.12 1.07 -2.13; O 1.83 1.55 -0.64; Si 2.69 0.69 0.59; B 1.43 1.53 -1.93; Si 2.26 -1.47 -1.04; B -0.93 2.87 0.83; Si -1.15 -3.21 0.35; O 3.39 -0.54 -0.20; O -1.75 0.80 3.03"}, "highest_top": {"distance_from_the_lowest_site_Å": 10.4, "film's_bonds_changed_since_then": {"broken": {"Si–B": 1, "B–O": 1}, "made": {"Si–O": 2, "B–O": 1}}, "neighbours_Å": "O 1.96, B 2.19, O 2.24, O 2.38, O 2.54, O 2.67", "guest's_Bader_charge_e": 1.62, "cell's_moment_μB": 0.0, "guest's_Hirshfeld_moment_μB": 0.22, "highest_filled_level": {"over_the_film's_valence_edge_eV": 4.36, "share_on_the_guest": 0.36}, "lowest_empty_level": {"over_the_film's_valence_edge_eV": 5.48, "share_on_the_guest": 0.37}, "film's_strain_energy_eV": 8.09, "atoms_within_3.6_Å_of_the_guest_xyz": "O 1.75 -0.67 -0.56; B -0.82 -2.02 -0.15; O -1.81 -1.19 0.59; O 0.86 1.63 -1.51; O 0.96 2.18 0.89; B 1.50 -1.35 -1.73; O -1.61 1.92 0.90; Si -0.36 2.45 1.82; Si 0.69 0.85 -2.97; Si 1.66 2.64 -0.51; O 1.29 -0.65 -2.91; O -3.14 0.08 -1.27; Si -3.32 -0.92 -0.02; O -1.03 -3.35 -0.21; Si -2.29 0.42 -2.70; B -2.45 2.59 -0.01; O -0.18 1.61 3.19; O -0.85 0.94 -3.36"}, "hops": [{"top_eV": 3.37, "neighbours_at_the_top_Å": "O 1.92, O 1.93, O 2.00", "next_site_eV": 0.91, "neighbours_there_Å": "O 1.92, O 1.93, O 1.93, Si 2.62", "guest_moves_Å": 2.3, "film's_largest_move_Å": 1.7, "lesser_sites_passed": 1}, {"top_eV": 3.53, "neighbours_at_the_top_Å": "O 1.83, O 2.23, O 2.62, O 2.75", "next_site_eV": 0.78, "neighbours_there_Å": "O 1.92, O 1.98, O 2.03, Si 2.63, O 2.63", "guest_moves_Å": 4.0, "film's_largest_move_Å": 2.1, "lesser_sites_passed": 3}, {"top_eV": 3.69, "top_is": "the highest point of a pull or a band, as no saddle converged", "neighbours_at_the_top_Å": "O 1.90, O 1.98, O 2.20", "next_site_eV": 0.36, "neighbours_there_Å": "O 1.92, O 1.93, O 1.95, O 2.16", "guest_moves_Å": 1.6, "film's_largest_move_Å": 1.8}, {"top_eV": 3.48, "neighbours_at_the_top_Å": "O 1.92, O 1.95, O 2.40, O 2.60, Si 2.77", "next_site_eV": 0.96, "neighbours_there_Å": "O 1.91, O 1.93, O 2.20, B 2.40, O 2.98", "guest_moves_Å": 0.3, "film's_largest_move_Å": 1.6}, {"top_eV": 3.63, "top_is": "the highest point of a pull or a band, as no saddle converged", "neighbours_at_the_top_Å": "O 1.93, O 1.94, O 2.25, O 2.40, B 2.43", "next_site_eV": 0.44, "neighbours_there_Å": "O 1.93, O 1.97, O 2.09, O 2.26, B 2.36", "guest_moves_Å": 0.4, "film's_largest_move_Å": 2.4, "lesser_sites_passed": 2}, {"top_eV": 4.11, "neighbours_at_the_top_Å": "O 1.96, B 2.19, O 2.24, O 2.38, O 2.54, O 2.67", "next_site_eV": 2.81, "neighbours_there_Å": "O 1.94, B 2.27, O 2.29, O 2.46", "guest_moves_Å": 6.2, "film's_largest_move_Å": 2.4, "lesser_sites_passed": 15}], "film's_bonds_changed_at_the_end": {"broken": {"Si–B": 1, "B–O": 1}, "made": {"Si–O": 2, "B–O": 1}}, "lasting_change_in_the_film_eV": 0.0}}, "cell 2": {"search": "863 pulls (368 of them drawing together atoms of the film that had lost a bond) and 23 bands met 479 sites and 29 converged saddles, in 64,573 force calls, of which the last 15,261 gained little or nothing.", "barrier_eV": {"r²SCAN": 4.97, "r²SCAN+rVV10": 5.02, "PBEsol": 4.63, "HSE06": 5.06, "DD-PBE0": 5.44}, "r²SCAN": {"lowest_site": {"film's_bonds_changed": {"broken": {"Si–O": 3}, "made": {"Si–Si": 1}}, "neighbours_Å": "O 1.92, O 1.94, O 1.96, O 2.09, O 2.21", "cell's_moment_μB": 0, "highest_filled_level": {"over_the_film's_valence_edge_eV": 2.04, "share_on_the_guest": 0.01}, "film's_strain_energy_eV": 18.07, "atoms_within_3.6_Å_of_the_guest_xyz": "O 1.58 -1.05 -0.27; O -0.02 -0.51 1.87; O -1.67 -0.69 -0.75; O 0.29 2.01 0.50; O 0.28 1.21 -1.83; Si 0.20 2.91 -1.27; B 0.66 0.72 -3.06; O 1.02 -0.59 -3.09; Si 0.43 -1.47 3.06; Si -2.50 -1.29 -1.99; Si 3.11 -1.56 -0.19; Si -0.12 3.06 1.71; O -1.48 3.02 -1.13"}, "highest_top": {"distance_from_the_lowest_site_Å": 6.6, "film's_bonds_changed_since_then": {"broken": {"Si–O": 2}, "made": {"Si–O": 4}}, "neighbours_Å": "O 1.92, O 2.02, O 2.16, B 2.24, O 2.75", "guest's_Bader_charge_e": 2.05, "cell's_moment_μB": 0, "highest_filled_level": {"over_the_film's_valence_edge_eV": 3.21, "share_on_the_guest": 0.38}, "film's_strain_energy_eV": 12.35, "atoms_within_3.6_Å_of_the_guest_xyz": "O 1.17 -1.45 0.46; O -1.61 -1.22 0.01; O 0.09 2.08 0.59; B -0.94 1.31 1.55; O -2.19 1.23 0.83; O -2.16 0.55 -1.61; Si -2.80 0.02 -0.12; O -0.45 -1.04 -2.81; Si 1.65 -2.81 -0.29; O -0.90 1.81 2.84; Si -1.65 0.01 -3.07; O 1.00 -2.93 -1.79; O -1.74 -2.19 2.25"}, "hops": [{"top_eV": 4.95, "neighbours_at_the_top_Å": "O 1.77, O 1.94, O 2.45, O 2.49, Si 2.66", "next_site_eV": 1.18, "neighbours_there_Å": "O 1.90, O 1.94, O 1.96, O 2.17, O 2.31", "guest_moves_Å": 3.2, "film's_largest_move_Å": 2.9, "lesser_sites_passed": 11}, {"top_eV": 4.87, "neighbours_at_the_top_Å": "O 1.83, O 1.87, O 2.18, O 2.33", "next_site_eV": 1.57, "neighbours_there_Å": "O 1.93, O 1.93, O 1.95, O 1.99", "guest_moves_Å": 2.9, "film's_largest_move_Å": 3.5, "lesser_sites_passed": 2}, {"top_eV": 4.53, "top_is": "the highest point of a pull or a band, as no saddle converged", "neighbours_at_the_top_Å": "O 1.94, O 1.97, O 2.11, O 2.25, O 2.42, O 2.57", "next_site_eV": 1.63, "neighbours_there_Å": "O 1.93, O 1.93, O 1.96, O 1.99", "guest_moves_Å": 0.1, "film's_largest_move_Å": 1.0, "lesser_sites_passed": 1}, {"top_eV": 4.97, "neighbours_at_the_top_Å": "O 1.92, O 2.02, O 2.16, B 2.24, O 2.75", "next_site_eV": 2.36, "neighbours_there_Å": "O 1.94, O 2.00, B 2.23, O 2.28, O 2.36, O 2.42, O 2.50", "guest_moves_Å": 2.4, "film's_largest_move_Å": 4.6, "lesser_sites_passed": 16}, {"top_eV": 4.57, "top_is": "the highest point of a pull or a band, as no saddle converged", "neighbours_at_the_top_Å": "O 1.91, O 2.02, O 2.29, O 2.43, O 2.80, O 2.93", "next_site_eV": 1.62, "neighbours_there_Å": "O 1.88, O 1.96, O 2.03, Si 2.60, O 2.60, O 2.85", "guest_moves_Å": 2.5, "film's_largest_move_Å": 1.8}, {"top_eV": 4.83, "neighbours_at_the_top_Å": "O 1.88, O 1.89, O 2.33, Si 2.62, O 2.97", "next_site_eV": 3.77, "neighbours_there_Å": "O 1.86, O 1.93, O 2.34, O 2.40, O 2.44, Si 2.52, O 3.00", "guest_moves_Å": 2.5, "film's_largest_move_Å": 1.5, "lesser_sites_passed": 1}], "film's_bonds_changed_at_the_end": {"broken": {"Si–Si": 1, "Si–O": 2, "B–O": 1}, "made": {"Si–B": 1, "Si–O": 3}}, "lasting_change_in_the_film_eV": -7.0}}}, "run_times": ["further relaxations at one charge, in r²SCAN at the searches' cutoff, in our DFT code, 2 runs (111 atoms): 143 to 167 s each on one H100.", "a stretch of the search for hops, in r²SCAN at the searches' cutoff, in our DFT code, 6 runs (111 atoms): 687 to 4,221 s each on one H100.", "searches for saddles and their ends with a learned potential, and not DFT, 4 runs (111 atoms): 811 to 995 s each on one shared H100.", "single points in r²SCAN, with the search for lower states, in our DFT code, 7 runs (110 to 111 atoms): 117 to 1,361 s each on 8 vCPUs (AMD EPYC 9755).", "single points in r²SCAN, then r²SCAN+rVV10, then PBEsol, with the search for lower states, in our DFT code, 5 runs (111 atoms): 204 to 984 s each on 8 vCPUs (AMD EPYC 9755).", "single points in HSE06, then DD-PBE0, with the search for lower states, in our DFT code, 5 runs (111 atoms): 29 to 41 s each on one H100.", "relaxations of the film with the guest taken out, in r²SCAN at the searches' cutoff, in our DFT code, 2 runs (110 atoms): 720 to 895 s each on 4 vCPUs (AMD EPYC 9755)."]}